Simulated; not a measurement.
{"formula": "Sr2TeS", "space_group": "R-3m", "property": "Bader charges", "method": {"name": "r²SCAN+rVV10, with Bader's analysis of the density", "program": "our DFT code", "known_error": "In our tests on over 100 crystals, our DFT code's and VASP's mean charges of an element differed by 0.01 e in the median, and by about 0.3 e at most, in perchlorates, where our DFT code's match a calculation with all the electrons."}, "notes": ["A Bader charge is not an oxidation state: in a salt it's usually smaller, and in an alloy it also counts how the atoms share the space.", "Our own script averages the atoms' charges, and gives any maximum of the density on a bond between two like atoms of a non-metal or metalloid to those atoms.", "The values leave out spin–orbit coupling.", "The remaining notes are on the crystal's structure and ground state.", "The gap in r²SCAN+rVV10 is typically 20 to 30% too narrow, by our tests.", "With spin–orbit coupling a gap in r²SCAN+rVV10 is usually too narrow, so it needn't be nearer the real one than the gap without."], "values": {"mean_charges_e": {"Sr": 1.5, "Te": -1.46, "S": -1.54}, "mean_basin_volumes_Å3": {"Sr": 19.8, "Te": 49.6, "S": 38.2}}, "structure": {"cell": {"a": 4.47, "c": 22.08}, "sites": [["Sr", "6c", 0, 0, 0.2421], ["Te", "3a", 0, 0, 0], ["S", "3b", 0, 0, 0.5]], "relaxed_in": "r²SCAN+rVV10", "starting_structure": "a calculated one from the Alexandria database"}, "ground_state": {"method": "r²SCAN+rVV10", "program": "our DFT code", "energy_above_hull_meV_per_atom": 42, "magnetic_order": "none"}, "run_times": {"this_property": ["Our DFT code, r²SCAN+rVV10 single point with Bader charges (4 atoms, 338 k-points): 11 s on 4 vCPUs (AMD EPYC)."]}}